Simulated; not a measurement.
{"formula": "CdSn2O2IBr", "space_group": "Cm", "property": "relaxed structure and formation energy", "method": {"name": "r²SCAN+rVV10", "program": "our DFT code", "known_error": "On layered crystals in our tests, it missed measured formation enthalpies by 0.08 eV per atom and volumes by 1.9% on average. Its competing phases and elements may have used any of our builds. Put on one zero, their energies agreed within 0.13 meV per atom in nine of ten, but about one magnetic run in fifty ended in another state."}, "notes": ["The values with spin–orbit coupling rest on a further run, with no atom moved. All the others leave it out. In our tests on six compounds, our DFT code and VASP differed by 0.01 eV per atom on average in the coupling's effect on the formation energy.", "The hull is built from a list of measured and predicted phases of these elements, in the same method. Most of those were relaxed by a learned potential and then loosely by DFT, which in a few left the potential's cell as it was.", "A label such as Sn1 counts that element's sites, in the structure's order.", "Our list of phases has no other structure of this formula, so none was compared.", "The gap of an oxide of Zn, Cd, In or tetravalent Sn in r²SCAN+rVV10 is often half the real one.", "With spin–orbit coupling a gap in r²SCAN+rVV10 is usually too narrow, so it needn't be nearer the real one than the gap without."], "values": {"formation_energy_eV_per_atom": -1.133, "energy_above_hull_meV_per_atom": 81, "cohesive_energy_eV_per_atom": 3.55, "band_gap_eV": 1.95, "gap_is_direct": false, "least_direct_gap_eV": 2.09, "density_g_per_cm3": 5.89, "volume_Å3_per_atom": 23.73, "magnetic_order": "none", "formation_energy_with_spin_orbit_eV_per_atom": -1.121, "band_gap_with_spin_orbit_eV": 1.83, "least_direct_gap_with_spin_orbit_eV": 1.99, "dimensions_of_bonding": 2, "is_polar": true, "nearest_neighbours_Å": {"Sn–O": 2.13, "Cd–O": 2.28, "Cd–Br": 2.76, "Cd–I": 2.96}, "neighbours": {"Cd": "2 O at 2.28 Å (179° apart), 2 Br at 2.76 Å and 2 I at 2.96 Å [CdO₂Br₂I₂ octahedron, angles 80 to 96°]", "Sn1": "3 O (1 at 2.16 and 2 at 2.28 Å), 2 Sn at 3.46 Å and 3 I (1 at 3.49 and 2 at 3.54 Å)", "Sn2": "3 O (1 at 2.13 and 2 at 2.27 Å), 3 Br (1 at 3.45 and 2 at 3.51 Å) and 2 Sn at 3.46 Å", "O1 and O2": "3 Sn at 2.13 to 2.28 Å and 1 Cd at 2.28 Å", "I": "2 Cd at 2.96 Å (80° apart) and 3 Sn (1 at 3.49 and 2 at 3.54 Å)", "Br": "2 Cd at 2.76 Å (87° apart) and 3 Sn (1 at 3.45 and 2 at 3.51 Å)"}, "shortest_distances_of_other_pairs_Å": {"Cd–Sn": 3.62, "Cd–Cd": 3.82}, "lowest_mixture_of_other_formulas": [{"formula": "SnO2", "space_group": "P4_2/mnm", "share_of_atoms": 0.429, "formation_energy_eV_per_atom": -1.953, "structure_is_from": "the Materials Project"}, {"formula": "CdBr2", "space_group": "P6_3mc", "share_of_atoms": 0.214, "formation_energy_eV_per_atom": -1.048, "structure_is_from": "the Materials Project"}, {"formula": "CdI2", "space_group": "P6_3mc", "share_of_atoms": 0.214, "formation_energy_eV_per_atom": -0.71, "structure_is_from": "the Materials Project"}, {"formula": "Sn", "share_of_atoms": 0.143}], "energy_above_that_mixture_meV_per_atom": 81}, "structure": {"cell": {"a": 12.599, "b": 3.817, "c": 8.434, "beta": 125.04}, "sites": [["Cd", "2a", 0, 0, 0], ["Sn", "2a", 0.1845, 0, 0.7869], ["Sn", "2a", 0.812, 0, 0.2015], ["O", "2a", 0.1997, 0, 0.0554], ["O", "2a", 0.7979, 0, 0.9372], ["I", "2a", 0.4139, 0, 0.6799], ["Br", "2a", 0.5726, 0, 0.2821]], "relaxed_in": "r²SCAN+rVV10", "before_relaxation": {"source": "a calculated one from the Open Quantum Materials Database", "space_group": "Cm", "cell": {"a": 12.62, "b": 3.892, "c": 8.22, "beta": 121.65}, "sites": [["Cd", "2a", 0, 0, 0], ["Sn", "2a", 0.1928, 0, 0.7841], ["Sn", "2a", 0.8026, 0, 0.1996], ["O", "2a", 0.1974, 0, 0.0558], ["O", "2a", 0.8, 0, 0.9331], ["I", "2a", 0.4301, 0, 0.6792], ["Br", "2a", 0.5606, 0, 0.2834]]}}, "notes_on_the_results": {"notes": ["DFT reaches this structure both by itself and after a learned potential has taken the relaxation's first steps. No distortion of lower symmetry was looked for, except any that an order of spins or orbitals brings, so the crystal may be unstable against one.", "Through its 2 O, 2 I and 2 Br, Cd shares faces with 2 Sn, edges with 2 Cd and 4 Sn, and corners with 4 Sn. Through its 3 O and 3 I, Sn1 shares a face with 1 Cd, edges with 2 Cd and 4 Sn, and corners with 2 Cd and 4 Sn (Sn–I–Sn 139°). Through its 3 O and 3 Br, Sn2 shares a face with 1 Cd, edges with 2 Cd and 4 Sn, and corners with 2 Cd and 4 Sn (Sn–Br–Sn 142°).", "The strongest bonds, judged by their lengths, form layers, and the shortest contact between those is Sn–I at 3.95 Å.", "The formation energy is relative to hcp Cd, grey Sn, O₂ molecules, solid I₂ and solid Br₂.", "No moments survive from a start with parallel spins.", "The band gap is indirect, from a point near k = (0.99, 0.11, −0.13) to the zone-boundary point k = (1, 0, −0.5). The least direct gap lies at a point near k = (1, 0, −0.42). Here k is in the reciprocal axes of the conventional cell."]}, "run_times": {"relaxation_and_ground_state": ["The learned potential PET-MAD, first guess at the structure, which DFT may not use (7 atoms): 10 s on 4 vCPUs (AMD EPYC).", "Our DFT code, r²SCAN+rVV10 single point, 3 runs (7 atoms): from 15 s (45 k-points) to 28 s (60 k-points, spin-polarised) on 4 vCPUs (Intel Xeon), summing to 62 s.", "Our DFT code, r²SCAN+rVV10 relaxation, 3 runs (7 atoms): from 14 s (45 k-points, 6 steps) to 31 s (60 k-points, 8 steps) on 4 vCPUs (Intel Xeon), summing to 68 s.", "Our DFT code, r²SCAN+rVV10 relaxation (7 atoms, 240 k-points, 5 steps): 26 s on 16 vCPUs (Intel Xeon).", "Our DFT code, r²SCAN+rVV10 single point with band energies (7 atoms, 60 k-points, bands at 139 k-points): 19 s on 16 vCPUs (Intel Xeon).", "Our DFT code, r²SCAN+rVV10 single point with band energies, 3 runs (7 atoms, 60 k-points): from 9 s (bands at 15 k-points) to 11 s (bands at 30 k-points) on 4 vCPUs (Intel Xeon), summing to 30 s.", "Our DFT code, r²SCAN+rVV10+SOC single point with band energies, 2 runs (7 atoms, 45 k-points): 10 s (bands at 13 k-points) and 14 s (with a search for the band edges over many further k-points) on 16 vCPUs (Intel Xeon).", "Together these used 30 vCPU-minutes."]}}